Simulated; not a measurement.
{"formula": "CaPbMo2O8", "space_group": "P-3m1", "property": "effective masses", "method": {"name": "r²SCAN without spin–orbit coupling or phonons, as the bare bands' conductivity masses, averaged over each edge's carriers at 300 K", "program": "The DFT code and BoltzTraP2 26.3.1", "known_error": "Without spin–orbit coupling, masses in compounds of Tl, Pb, Bi, Po or At can be far off, and in our tests on two lead chalcogenides were about four times the measured ones or more."}, "notes": ["A carrier's mass is the harmonic mean over directions.", "The distance to the next band is the least at one k-point, among the states within 0.1 eV of the edge.", "Spin–orbit coupling on its heavy atoms can change the masses markedly.", "The remaining notes are on the crystal's structure and ground state.", "In a wide-gap oxide of Ti, V, Nb, Ta, Mo or W, the gap in r²SCAN is typically 0 to 15% below the measured edge of absorption, by our tests.", "With spin–orbit coupling a gap in r²SCAN is usually too narrow, so it needn't be nearer the real one than the gap without."], "values": {"electron_mass_mₑ": 1.7, "electron_masses_by_direction_mₑ": {"in the ab plane": 1.2, "along c": 16}, "electron_density_of_states_mass_mₑ": 3.5, "effective_density_of_conduction_states_at_300_K_per_cm3": 1.7e+20, "conduction_bottom_at": "A", "distance_to_the_next_conduction_band_eV": 0.0, "hole_mass_mₑ": 2.0, "hole_masses_by_direction_mₑ": {"in the ab plane": 4.1, "along c": 1.0}, "hole_density_of_states_mass_mₑ": 2.1, "effective_density_of_valence_states_at_300_K_per_cm3": 7.4e+19, "valence_top_at": "A", "distance_to_the_next_valence_band_eV": 0.37}, "structure": {"cell": {"a": 5.917, "c": 7.066}, "sites": [["Ca", "1a", 0, 0, 0], ["Pb", "1b", 0, 0, 0.5], ["Mo", "2d", "1/3", "2/3", 0.2992], ["O", "2d", "1/3", "2/3", 0.5436], ["O", "6i", 0.1675, 0.8325, 0.2228]], "relaxed_in": "r²SCAN", "starting_structure": "a calculated one from the Alexandria database"}, "ground_state": {"method": "r²SCAN", "program": "dft", "energy_above_hull_meV_per_atom": 85, "magnetic_order": "none"}, "notes_on_the_results": {"notes": ["Two bands meet at the conduction bottom, to within 5 meV."]}, "run_times": {"this_property": ["r²SCAN single point with band energies (12 atoms, 4×4×4 k-mesh, bands at 38 k-points): 19 s on 4 vCPUs (Intel Xeon).", "r²SCAN single point with band energies, 4 runs (12 atoms, 4×4×4 k-mesh): from 8 s (bands at 170 k-points) to 15 s (bands at 123 k-points) on 16 vCPUs (Intel Xeon), summing to 47 s.", "BoltzTraP2, band interpolation and Boltzmann transport (12 atoms, 4 bands, 299 irreducible k-points): 4 s on 4 vCPUs (AMD EPYC).", "Together these used 14 vCPU-minutes."]}}